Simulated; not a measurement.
{"formula": "LaOF", "space_group": "P4/nmm", "property": "point defect", "of": {"defect": "F on O's site"}, "method": {"name": "r²SCAN supercell at one k-point, searched from several starting structures in PBEsol, relaxed in VASP, given its energies by single points in our DFT code, corrected for its size, and set against HSE06's band edges", "program": "VASP 6.6.1 for the supercells' structures, with our DFT code for their energies, our DFT code for the band edges and the permittivity, and pydefect 0.10.1 for the correction", "known_error": "This sort of defect wasn't checked systematically, but donors' levels deeper than 0.1 eV were 0.4 eV from measured ones on average, and anion vacancies' 0.6 eV; formation energies were 0.5 eV off for Schottky and Frenkel pairs, nearly all in halides, and a like calculation of neutral oxygen vacancies was 0.8 eV off. All those tests but the oxygen vacancies' had VASP's energies for the supercells, and not our DFT code's. The cells weren't relaxed again in our DFT code, which would usually change the energies only slightly."}, "notes": ["Charges from +1 to −1 were calculated, in a supercell of 48 atoms whose images lie 10.0 Å apart. There, at one mean-value k-point, away from Γ, VASP relaxed ten defect structures with PBEsol, and then, with r²SCAN, the best at each charge that the defect held. A relaxation stops, often at its first step in the second functional, once it is predicted to gain under 4 meV more in the first or 8 meV in the second, and that gain is counted. One that runs out of steps may have up to 50 meV left. The size correction (after Kumagai and Oba) uses a static permittivity of 11.1 to 15.7 by axis.", "The remaining notes are on the crystal's structure and ground state.", "The gap in r²SCAN is typically 20 to 30% too narrow, by our tests."], "caution": "Some of these results are doubtful; see the notes after them.", "structure": {"origin_choice": 2, "cell": {"a": 4.076, "c": 5.827}, "sites": [["La", "2c", 0.25, 0.25, 0.2156], ["O", "2a", 0.75, 0.25, 0], ["F", "2b", 0.75, 0.25, 0.5]], "relaxed_in": "r²SCAN", "starting_structure": "a calculated one from the Materials Project"}, "values": {"host_band_gap_eV": 6.36, "stable_charges": [1, 0], "further_charges_may_be_stable": true, "transition_levels": [{"charges": "+1/0", "above_valence_band_eV": null, "below_conduction_band_eV": null}], "formation_energy_with_fermi_level_at_valence_band_top_eV": {"+1": -4.68, "0": null}, "formation_energy_with_fermi_level_in_mid_gap_eV": -1.5, "growth_for_these_energies": {"favours_the_defect": "most", "chemical_potentials_from_elements_at_0_K_eV": {"F": -6.01, "O": -6.46}, "in_equilibrium_with": ["elemental La", "solid LaF₃ from the Materials Project"]}, "opposite_growth": {"chemical_potentials_from_elements_at_0_K_eV": {"F": -3.82, "O": -1.1}, "in_equilibrium_with": ["O₂ gas at 1000 K and 1 bar", "solid La₂O₃ from the Materials Project"], "adds_to_formation_energy_eV": 3.17}, "unpaired_electrons": {"+1": 0, "0": 1}}, "ground_state": {"method": "r²SCAN", "program": "our DFT code", "energy_above_hull_meV_per_atom": 0, "magnetic_order": "none"}, "notes_on_the_results": {"notes": ["Aligned by the mean electrostatic potential, HSE06's valence-band top lies 0.66 eV below r²SCAN's, and its conduction-band bottom 0.63 eV above r²SCAN's, whose gap is 5.08 eV with the supercell's settings. Unless it is said below, a deep level stays put while those edges move, so its depth changes by that edge's shift.", "The formation energies and levels are from single points in our DFT code with r²SCAN, at the same k-point, on the structures that VASP relaxed: the perfect cell's and the defect's at charges of +1, 0 and −1, and also as the trapped electron distorts it. The elements' energies are our DFT code's too, as the chemical potentials are. The structures, the spins, the orbitals that decide which states count and the relaxation that follows a capture are VASP's. So are r²SCAN's own gap and band edges above.", "The charges' crossing (+1/−1) lies 5.44 eV above the valence-band top.", "At a charge of +1, it has 4 La at 2.51 Å, 4 O at 2.83 Å and 2 F at 2.83 Å, where O had 4 La at 2.39 Å, 4 O at 2.88 Å and 2 F at 2.91 Å. At a charge of −1, it has 4 F at 2.46 to 2.83 Å, 3 La at 2.56 to 2.62 Å and 3 O at 2.60 to 2.80 Å, where O had 4 La at 2.39 Å, 4 O at 2.88 Å and 2 F at 2.91 Å (of which 1 La is now 4.61 Å away, 2 O are now 4.43 Å away and 1 F is now 4.66 Å away), and lies 2.2 Å off the site. At a charge of 0 the defect has the localised electron. 97% of its orbital is on one La. The La's 3 bonds to O, of 2.33 to 2.40 Å, lengthen by 0.20 Å, and its 5 bonds to F, of 2.51 to 2.63 Å, lengthen by between 0.05 and 0.09 Å.", "The following capture's numbers are only for information, and aren't settled, since the energy of one of its two charges isn't. At a charge of 0 the defect can capture a hole from the valence-band top, which frees 5.31 eV. The atoms then move, by 2.2 amu^½ Å in mass-weighted distance, and give 1.29 eV to phonons, so the emission peaks at 4.02 eV. Of that relaxation, 0.44 eV is the correction for the cell's size, mostly for the ions' polarisation beyond it. The motion and its forces are only those within the cell. By the forces that set off that motion, the phonons' mean energy is 49 meV, and so the Huang–Rhys factor is 26. That makes the band 0.59 eV wide at half its height in the cold, and 0.69 eV at 300 K. The two states' parabolas cross 3.1 eV up, which is the classical barrier to capture without light. Any error in HSE06's gap passes into these energies.", "Much of the conduction-band bottom lies on La, whose 4f levels r²SCAN misplaces, so the defect's levels are less sure than usual. At a charge of −1 the extra electrons spread widely from each of the search's usual starting structures that settled in PBEsol, whose conduction band lies too low. So four distorted starting structures were relaxed again at a k-point where that band lies 0.08 eV higher. The lowest structure that kept those electrons localised was relaxed in r²SCAN at the usual k-point, and kept them there too.", "At a charge of 0 the electron settles on La, whose empty 4f levels r²SCAN puts too low, so that charge's energy and levels aren't settled. Whether a charge more negative than 0 is stable isn't known, since that turns on an energy that this method can't give.", "These numbers aren't settled, and are only for information. With the Fermi level at the valence-band top, the formation energy came out at 0.63 eV at a charge of 0 and 6.20 eV at −1. A localised carrier's energy is from an orbital of the distorted cell without it, and moves with its band edge from r²SCAN to HSE06. Counted from the valence-band top, the runs put the level (+1/0) at 5.31 eV and the level (0/−1) at 5.57 eV.", "F₂ and O₂ are taken as no richer than at 1000 K and 1 bar, and all else is at 0 K. With the Fermi level less than 4.68 eV above the valence-band top its energy is below zero, so it would form until it had pushed the Fermi level back.", "At a charge of −1 it has moved so far that it is really an interstitial beside a vacancy. Only the nearest neighbours are listed, so longer bonds may be left out. HSE06 often makes so wide a gap too narrow, by a few tenths of an eV or, in the widest, by over 2 eV, so levels may lie further from one edge or both than is given, and one just inside the true gap may be missed. The edges' error also passes into the formation energies of charged states, and of those with a shallow or localised carrier.", "Since r²SCAN puts La's 4f levels too low, the charge of 0 may not be stable at all."]}, "run_times": {"this_property": ["Our DFT code, r²SCAN single point, 6 runs: from 8 s (6 atoms, 96 k-points) to 19 s (48 atoms, 1 k-point, spin-polarised) on 4 vCPUs, summing to 78 s.", "Our DFT code, HSE06 single point with band energies (6 atoms, 64 k-points, bands at 4 k-points): 23 s on 16 vCPUs (AMD EPYC).", "Our DFT code, r²SCAN single point with band energies, 2 runs (6 atoms, 245 k-points): 5 s (bands at 18 k-points) and 9 s (bands at 4 k-points) on 4 vCPUs.", "Our DFT code, r²SCAN DFPT Γ-point phonons, permittivity and Born charges with their ground state (6 atoms, 96 k-points, further k-points of its own for the field's response): 34 s on 4 vCPUs (Intel Xeon).", "pydefect, finite-size charge corrections, 14 runs: 2 to 4 s each on 4 vCPUs, summing to 37 s.", "Its runs, timed or not, include those on the perfect crystal, and any on an element, but not those behind its hull of competing phases."]}}